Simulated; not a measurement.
{"formula": "TiTa2Al2", "space_group": "P4/mbm", "property": "optical response and colour of a metal", "method": {"name": "r²SCAN", "program": "dft", "known_error": "In our tests on 21 metals, its reflectance near 633 nm missed the measured one by 4 percentage points in the median, but by 19 to 28 in copper, TiN and AuAl₂, and in an earlier test by 38 in VN."}, "notes": ["The spectrum is that of independent particles, without local fields or spin–orbit coupling. The free electrons' damping isn't calculated, but taken as 0.1 eV. The transitions between bands are smeared by 0.1 eV, and their lifetimes, which would smooth peaks and dips, are left out.", "A reflectance is a flat surface's at normal incidence, and the colour is that of its mirror reflection in daylight. They and ε are means over polarisations. The film is free-standing and has that mean ε, and the sunlight is AM1.5G. The sphere is far smaller than the wavelength, and a value for a range is a mean over photon energy.", "The lowest plasmon is taken as the first energy at which ε₁ rises through zero with an ε₂ under 2, or under 5 if that zero is sharp. The strongest peak of energy loss can lie far higher. Over 8 eV ε₁ often grazes zero, so the plasmon can be many eV wide, and another zero could have counted. Its energy hasn't been tested against measurement."], "values": {"unscreened_plasma_energy_of_free_electrons_eV": 3.94, "least_unscreened_plasma_energy_over_polarisations_eV": 2.63, "polarisation_of_plasmon_and_onset": "along c", "lowest_plasmon_eV": 18.57, "interband_onset_eV": null, "reflectance_percent": {"450 nm": 47, "550 nm": 45, "633 nm": 45, "650 nm": 46}, "permittivity_at_633_nm": {"ε1": 4.9, "ε2": 16}, "interband_ε2": {"0.5 eV": 29, "0.75 eV": 29, "1 eV": 24, "1.25 eV": 20, "1.5 eV": 20, "2 eV": 16, "3 eV": 14, "5 eV": 9.1}, "colour_CIELAB": {"L*": 73, "a*": 1, "b*": -1, "C*": 1}, "sunlight_absorbed_by_an_opaque_piece_percent": 48, "daylight_through_a_10_nm_film_percent": 28, "width_of_hyperbolic_range_eV": 0.0, "absorption_of_a_small_sphere_in_water_um2_per_um3": {"400 to 700 nm": 14, "700 to 1350 nm": 6.5}, "mean_interband_ε2_from_800_to_2500_nm": 25}, "structure": {"cell": {"a": 6.964, "c": 3.456}, "sites": [["Ti", "2a", 0, 0, 0], ["Ta", "4h", 0.1729, 0.6729, 0.5], ["Al", "4g", 0.3736, 0.8736, 0]], "relaxed_in": "r²SCAN", "starting_structure": "a calculated one from the Alexandria database"}, "ground_state": {"method": "r²SCAN", "program": "dft", "energy_above_hull_meV_per_atom": 110, "magnetic_order": "none"}, "notes_on_the_results": {"notes": ["The free electrons' plasma energy is 3.94 eV (2.6 across c and 5.7 along c). The plasmon is given for light polarised along c, where the crystal conducts best. That polarisation's ε₁ first rises through zero at 1.79 eV, but with an ε₂ of 12 that is too damped to count as a plasmon. The lowest zero that is sharp, or has little loss, is the plasmon at 18.57 eV.", "Up to 8 eV, the mean ε₂ of the transitions between bands has a local peak of 12 at 5.5 eV. For light polarised along c, the ε₂ of the transitions between bands is already over 1 at 0.3 eV, the lowest energy that is looked at, so no onset is given. A clear window, in which it stays under 1 just above the plasmon, is looked for only where the plasmon lies under 5 eV.", "At 633 nm, depending on the polarisation, it reflects 48% across c and 41% along c, a contrast of 7 points.", "The absorption of a small sphere of it in water has no strong, clear peak between 0.5 and 5 eV, but rises to 48 μm² per μm³ by 5 eV. The sphere's plasmon needs ε₁ near −3.5 and a small ε₂.", "From 0.48 eV to 1.79 eV, ε₁ is negative for one polarisation and positive for another, and that is the widest of several such stretches. But to count as hyperbolic it has to be larger in size than ε₂ in both, and no such range is 0.05 eV wide. Within that stretch it comes nearest at 1.21 eV, where ε is 6.4 + 25i across c and −3.9 + 14i along c."]}, "run_times": {"this_property": ["r²SCAN single point with independent-particle optics (10 atoms, 350 k-points, 175-point k-mesh for the optics, 127 bands, k·p interpolation between the k-points): 45 s on 4 vCPUs (AMD EPYC)."]}}